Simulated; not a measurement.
{"formula": "C12H6Br2Cu2FeN8", "space_group": "C2/c", "property": "surface energy and band edges", "of": {"face": "(0 0 1)", "termination": "H, with H at 0.87 Å beneath it as cut"}, "method": {"name": "r²SCAN+rVV10 on a slab, with HSE06 for the band edges that are marked so", "program": "dft", "known_error": "In our tests on ten faces, ionisation energies were on average 0.4 eV off in HSE06 and 0.8 in r²SCAN, and up to 1.1 and 1.7 too low (MgO), and seven faces' affinities 0.3 and 0.4 eV off on average, and up to 0.9 and 1.2; the surface energy is untested."}, "notes": ["The cut isn't flat, but goes round some atoms.", "The cut breaks 3.3 Cu–C (2.08 Å) bonds per nm², besides 1.6 Cu–Cu (2.42 Å) contacts, for the two new faces together.", "The slab is bare and stoichiometric. A learned potential (PET-OMat) chose its cut and starting positions, from which r²SCAN+rVV10 relaxed it, with its middle held. A reconstruction may have been missed.", "The remaining notes are on the crystal's structure and ground state.", "r²SCAN+rVV10 puts Cu's and Ag's filled d levels too high, so such a compound's gap is typically 0.6 to 1.1 eV too narrow, and can close."], "caution": "Some of these results are doubtful; see the notes after them.", "structure": {"cell": {"a": 13.172, "b": 9.22, "c": 12.991, "beta": 92.11}, "sites": [["Cu", "8f", 0.0665, 0.1192, 0.6882], ["Fe", "4c", 0.25, 0.25, 0], ["C", "8f", 0.0804, 0.1621, 0.8453], ["C", "8f", 0.1218, 0.3389, 0.5273], ["C", "8f", 0.1393, 0.0403, 0.1397], ["C", "8f", 0.1455, 0.4225, 0.6903], ["C", "8f", 0.1521, 0.4717, 0.489], ["C", "8f", 0.1765, 0.4451, 0.1539], ["N", "8f", 0.119, 0.3116, 0.6277], ["N", "8f", 0.1419, 0.2079, 0.9041], ["N", "8f", 0.1845, 0.1291, 0.0967], ["N", "8f", 0.1821, 0.4209, 0.0521], ["H", "8f", 0.1439, 0.4003, 0.7719], ["H", "8f", 0.1561, 0.4898, 0.4073], ["H", "8f", 0.1994, 0.3578, 0.2052], ["Br", "8f", 0.087, 0.1917, 0.4321]], "relaxed_in": "r²SCAN+rVV10", "starting_structure": "a measured one from the Crystallography Open Database", "slab": {"atoms": 124, "thickness_A": 26.0, "surface_cell": {"a": 8.04, "b": 8.04, "gamma": 70.0}}}, "values": {"surface_energy_J_per_m2": 0.22, "ionisation_energy_eV": 4.56, "electron_affinity_eV": 3.43, "ionisation_energy_hse06_eV": 5.31, "electron_affinity_hse06_eV": 3.0, "gap_at_face_eV": 1.13, "tensile_surface_stress_averaged_over_directions_N_per_m": -0.4, "outer_atoms_move_out_from_slab_middle_A": {"H": -0.06}}, "ground_state": {"method": "r²SCAN+rVV10", "program": "dft", "energy_above_hull_meV_per_atom": 336, "magnetic_order": "none"}, "notes_on_the_results": {"notes": ["The band edges in HSE06 rest on its gap for the crystal, of 2.32 eV. If this gap lies between the filled and the empty d levels of Fe, HSE06 may overstate it, since in pyrite it sets such levels over 1 eV farther apart than GW does (Zhang and Jiang, 2021, Front. Chem. 9, 747972).", "The remaining notes are on the crystal's structure and ground state.", "Its volume ends 6% smaller than in the measured structure from which it began."]}, "run_times": {"this_property": ["The learned potential PET-OMat, first guess at the structure, which DFT may not use (62 atoms): 13 s on 4 vCPUs (Intel Xeon).", "The learned potential PET-OMat, screening and relaxations of candidate slabs, 4 runs: from 6.9 min (at most 128 atoms, 1 face) to 27 min (at most 128 atoms, 7 faces) on 16 vCPUs (AMD EPYC), summing to 72 min.", "r²SCAN+rVV10 relaxation in a fixed cell, 7 runs (4 k-points, cell with vacuum): from 31 s (62 atoms, 7 steps) to 3.5 min (186 atoms, 14 steps) on 16 vCPUs (AMD EPYC), summing to 11 min.", "r²SCAN+rVV10 single point, 13 runs: from 9 s (62 atoms, 18 k-points) to 63 s (186 atoms, 6 k-points, cell with vacuum) on 16 vCPUs, summing to 6.1 min.", "r²SCAN+rVV10 single point with band energies, 5 runs: from 9 s (62 atoms, 24 k-points, bands at 1 k-point) to 2.6 min (186 atoms, 6 k-points, bands at 12 k-points, cell with vacuum) on 16 vCPUs, summing to 6.7 min.", "HSE06 single point with band energies (62 atoms, 18 k-points, bands at 3 k-points): 99 s on 32 vCPUs (Intel Xeon).", "HSE06 single point, 2 runs (cell with vacuum): 36 s (62 atoms, 4 k-points) and 63 s (124 atoms, 2 k-points) on 16 vCPUs (AMD EPYC).", "Together these used 27 vCPU-hours.", "These runs were for 4 cuts of its faces together."]}}